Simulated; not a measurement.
{"formula": "Ba2Pt4GaSn3", "space_group": "P-4m2", "property": "relaxed structure and formation energy", "method": {"name": "r²SCAN", "program": "our DFT code", "known_error": "On alloys and other crystals with few anions or none in our tests, it missed measured formation enthalpies by 0.05 eV per atom and volumes by 1.5% on average. Its competing phases and elements may have used any of our builds. Put on one zero, their energies agreed within 0.13 meV per atom in nine of ten, but about one magnetic run in fifty ended in another state."}, "notes": ["A learned potential took the relaxation's first steps, and DFT finished it. No distortion of lower symmetry was looked for, except any that an order of spins or orbitals brings, so the crystal may be unstable against one.", "The values with spin–orbit coupling rest on a further run, with no atom moved. All the others leave it out. In our tests on six compounds, our DFT code and VASP differed by 0.01 eV per atom on average in the coupling's effect on the formation energy.", "The hull is built from a list of measured and predicted phases of these elements, in the same method. Most of those were relaxed by a learned potential and then loosely by DFT, which in a few left the potential's cell as it was.", "In our tests the cohesive energies of 22 transition metals missed by 0.4 eV per atom on average, and a compound carries its elements' errors in proportion.", "The states at the Fermi level are averaged over about 0.1 eV.", "A label such as Pt1 counts that element's sites, in the structure's order.", "The formation energy is relative to bcc Ba, fcc Pt, α-Ga and grey Sn.", "Our list of phases has no other structure of this formula, so none was compared.", "r²SCAN puts grey tin, the reference for Sn, about 0.1 eV per atom too far below white tin, the metal (against the real difference in Mehl et al., arXiv:2010.07168). So a metal's formation energy can be about 0.1 eV too high for each Sn atom, as our fit to measured intermetallics also finds, with a wide scatter. That changes its energy above the hull only where elemental Sn is a competing phase."], "values": {"formation_energy_eV_per_atom": -0.844, "energy_above_hull_meV_per_atom": 39, "cohesive_energy_eV_per_atom": 4.79, "band_gap_eV": 0.0, "states_at_fermi_level_per_eV_per_atom": 0.6, "unenhanced_sommerfeld_coefficient_mJ_per_K2_per_mol_of_atoms": 1.4, "density_g_per_cm3": 10.43, "volume_Å3_per_atom": 23.59, "magnetic_order": "none", "formation_energy_with_spin_orbit_eV_per_atom": -0.812, "band_gap_with_spin_orbit_eV": 0.0, "states_at_fermi_level_with_spin_orbit_per_eV_per_atom": 0.62, "dimensions_of_bonding": 3, "is_polar": false, "nearest_neighbours_Å": {"Pt–Ga": 2.68, "Pt–Sn": 2.68, "Ba–Ga": 3.54}, "neighbours": {"Ba": "2 Ga at 3.54 Å, 6 Sn (2 at 3.54 and 4 at 3.60 Å) and 8 Pt (4 at 3.56 and 4 at 3.61 Å) [1 more Sn at 3.97 Å]", "Pt1 and Pt2": "4 Sn at 2.70 Å, 4 Pt at 3.34 Å and 4 Ba at 3.56 Å", "Pt3": "2 Ga at 2.68 Å, 3 Sn (2 at 2.68 and 1 at 2.73 Å) and 4 Ba at 3.61 Å", "Ga": "4 Pt at 2.68 Å, 4 Sn at 3.34 Å and 4 Ba at 3.54 Å", "Sn1": "4 Pt at 2.68 Å, 4 Ga at 3.34 Å and 4 Ba at 3.54 Å", "Sn2": "5 Pt (4 at 2.70 and 1 at 2.73 Å) and 4 Ba at 3.60 Å [1 more Ba at 3.97 Å]"}, "lowest_mixture_of_other_formulas": [{"formula": "BaPt2Sn2", "space_group": "P2_1/m", "share_of_atoms": 0.75, "formation_energy_eV_per_atom": -0.869, "structure_is_from": "OQMD"}, {"formula": "BaPt2Ga2", "space_group": "P2_1/c", "share_of_atoms": 0.25, "formation_energy_eV_per_atom": -0.92, "structure_is_from": "the Materials Project"}], "energy_above_that_mixture_meV_per_atom": 39}, "structure": {"cell": {"a": 4.717, "c": 10.6}, "sites": [["Ba", "2g", 0, 0.5, 0.2511], ["Pt", "1a", 0, 0, 0], ["Pt", "1b", 0.5, 0.5, 0], ["Pt", "2g", 0, 0.5, 0.6192], ["Ga", "1c", 0.5, 0.5, 0.5], ["Sn", "1d", 0, 0, 0.5], ["Sn", "2g", 0, 0.5, 0.8767]], "relaxed_in": "r²SCAN", "before_relaxation": {"source": "a calculated one from the Alexandria database", "space_group": "P-4m2", "cell": {"a": 4.754, "c": 10.699}, "sites": [["Ba", "2g", 0, 0.5, 0.2514], ["Pt", "1a", 0, 0, 0], ["Pt", "1b", 0.5, 0.5, 0], ["Pt", "2g", 0, 0.5, 0.6194], ["Ga", "1c", 0.5, 0.5, 0.5], ["Sn", "1d", 0, 0, 0.5], ["Sn", "2g", 0, 0.5, 0.8763]]}}, "notes_on_the_results": {"notes": ["No lower state came from starting with parallel or opposed spins."]}, "run_times": {"relaxation_and_ground_state": ["The learned potential PET-MAD, first guess at the structure, which DFT may not use (10 atoms): 10 s on 4 vCPUs (AMD EPYC).", "Our DFT code, r²SCAN single point, 11 runs: from 14 s (10 atoms, 128 k-points, light settings) to 44 s (20 atoms, 64 k-points, spin-polarised, light settings) on 4 vCPUs (AMD EPYC), summing to 5.3 min.", "Our DFT code, r²SCAN single point (20 atoms, 64 k-points, spin-polarised, light settings): 19 s on 16 vCPUs (AMD EPYC).", "Our DFT code, r²SCAN relaxation (10 atoms, 192 k-points, 5 steps): 17 s on 16 vCPUs (AMD EPYC).", "Our DFT code, r²SCAN single point with band energies (10 atoms, 196 k-points, bands at 121 k-points): 19 s on 16 vCPUs (AMD EPYC).", "Our DFT code, r²SCAN single point with density of states (10 atoms, 72 k-points, 576-point k-mesh for the density of states): 31 s on 4 vCPUs (AMD EPYC).", "Our DFT code, r²SCAN+SOC single point with density of states (10 atoms, 72 k-points, 576-point k-mesh for the density of states): 39 s on 16 vCPUs (AMD EPYC).", "Together these used 49 vCPU-minutes."]}}